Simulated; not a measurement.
{"formula": "AmSi2", "space_group": "I4_1/amd", "property": "Bader charges", "method": {"name": "r²SCAN, with Bader's analysis of the density", "program": "our DFT code", "known_error": "In our tests on over 100 crystals, our DFT code's and VASP's mean charges of an element differed by 0.01 e in the median, and by about 0.3 e at most, in perchlorates, where our DFT code's match a calculation with all the electrons."}, "notes": ["A Bader charge is not an oxidation state: in a salt it's usually smaller, and in an alloy it also counts how the atoms share the space.", "Our own script averages the atoms' charges, and gives any maximum of the density on a bond between two like atoms of a non-metal or metalloid to those atoms.", "Electrons between the atoms, as in an electride, count as an atom's unless the density has a maximum there.", "The values leave out spin–orbit coupling.", "The remaining notes are on the crystal's structure and ground state.", "Nearly all the compounds of Am from which the hull is built are copies of like elements' compounds, so a missing competing phase is likelier than usual.", "A partly filled 5f shell has several states in r²SCAN, and a calculation can end in one that is up to 0.1 eV per atom above the lowest, with another gap and another ranking of the magnetic orders. In our tests, r²SCAN's volumes for metals with moments on americium ran from 4 to 15% too large. In our tests against measurement, r²SCAN bound trivalent americium too weakly, by about 0.8 eV for each Am atom, and tetravalent by 0.4. So it can make americium divalent where it really isn't.", "The ground state's moments on americium are the spins alone, without the orbital moments that spin–orbit coupling brings. In trivalent americium, the usual kind, the orbital moment cancels the spin, so americium may really have no moment.", "DFT can miss strong correlation in the 5f bands of americium, so the real states at the Fermi level may be quite different.", "r²SCAN can give a metal moments that are too large, or that the real one lacks, and can choose the wrong order."], "structure": {"origin_choice": 2, "cell": {"a": 4.115, "c": 13.775}, "sites": [["Am", "4a", 0, 0.75, 0.125], ["Si", "8e", 0, 0.25, 0.291]], "relaxed_in": "r²SCAN", "starting_structure": "a guess, made by putting other elements into another crystal's structure, with its cell estimated from like compounds, by learned potentials and a fit to DFT's volumes"}, "values": {"mean_charges_e": {"Am": 1.16, "Si": -0.58}, "mean_basin_volumes_Å3": {"Am": 20.8, "Si": 18.8}}, "ground_state": {"method": "r²SCAN", "program": "our DFT code", "energy_above_hull_meV_per_atom": 0, "magnetic_order": "antiferromagnetic"}, "run_times": {"this_property": ["Our DFT code, r²SCAN single point with Bader charges (6 atoms, 800 k-points, spin-polarised): 2.2 min on 4 vCPUs (Intel Xeon)."]}}